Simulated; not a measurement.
{"formula": "Ba2VN3", "space_group": "Cmcm", "property": "effective masses", "method": {"name": "r²SCAN without spin–orbit coupling or phonons, as the bare bands' conductivity masses, averaged over each edge's carriers at 300 K", "program": "The DFT code and BoltzTraP2 26.3.1", "known_error": "We have no test on bands as narrow as its holes', whose masses depend strongly on the functional, and whose real carriers often hop as small polarons, while in our tests the electrons' masses of 12 semiconductors were 8% off HSE06's."}, "notes": ["A carrier's mass is the harmonic mean over directions.", "The distance to the next band is the least at one k-point, among the states within 0.1 eV of the edge.", "Coordinates of k are in the reciprocal axes of the conventional cell.", "The remaining notes are on the crystal's structure and ground state.", "The gap in r²SCAN is typically 20 to 30% too narrow, by our tests."], "caution": "The crystal's structure or ground state is in some doubt; see the notes after the results.", "values": {"electron_mass_mₑ": 0.51, "electron_masses_by_direction_mₑ": {"along c": 0.22, "along b": 1.2, "along a": 2.3}, "electron_density_of_states_mass_mₑ": 0.8, "effective_density_of_conduction_states_at_300_K_per_cm3": 1.8e+19, "conduction_bottom_at": "zone-boundary point k = (1, 0, 0)", "distance_to_the_next_conduction_band_eV": 0.7, "hole_mass_mₑ": 4.6, "hole_masses_by_direction_mₑ": {"along c": 4.0, "along b": 4.8, "along a": 5.0}, "hole_density_of_states_mass_mₑ": 6.0, "effective_density_of_valence_states_at_300_K_per_cm3": 3.7e+20, "valence_top_at": "near k = (1, 0.31, 0)", "distance_to_the_next_valence_band_eV": 0.07}, "structure": {"cell": {"a": 12.032, "b": 6.5, "c": 5.849}, "sites": [["Ba", "8g", 0.1498, 0.272, 0.25], ["V", "4c", 0, 0.8258, 0.25], ["N", "4a", 0, 0, 0], ["N", "8g", 0.1256, 0.6825, 0.25]], "relaxed_in": "r²SCAN", "starting_structure": "a guess, made by putting other elements into another crystal's structure, and relaxing or resizing it with learned potentials"}, "ground_state": {"method": "r²SCAN", "program": "dft", "energy_above_hull_meV_per_atom": 66, "magnetic_order": "none"}, "notes_on_the_results": {"notes": ["The remaining notes are on the crystal's structure and ground state.", "The crystal lies 66 meV per atom above another structure of this formula, one from the Materials Project in space group Cmce."]}, "run_times": {"this_property": ["r²SCAN single point with band energies, 2 runs (12 atoms, 48 k-points): 8 s (bands at 1 k-point) and 10 s (bands at 51 k-points) on 4 vCPUs (Intel Xeon).", "r²SCAN single point with band energies, 5 runs (12 atoms, 48 k-points): from 8 s (bands at 248 k-points) to 14 s (bands at 320 k-points) on 16 vCPUs, summing to 54 s.", "BoltzTraP2, band interpolation and Boltzmann transport (12 atoms, 4 bands, 790 irreducible k-points): 27 s on 4 vCPUs (AMD EPYC).", "Together these used 17 vCPU-minutes."]}}